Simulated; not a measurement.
{"formula": "Nd2Ti2O5S2", "space_group": "I4/mmm", "property": "effective masses", "method": {"name": "r²SCAN without spin–orbit coupling or phonons, as the bare bands' conductivity masses, averaged over each edge's carriers at 300 K", "program": "Our DFT code and BoltzTraP2 26.3.1"}, "notes": ["A carrier's mass is the harmonic mean over directions.", "The distance to the next band is the least at one k-point, among the states within 0.1 eV of the edge.", "Real 4f levels, which are left out, can lie within the gap, and then take the place of a band edge.", "Values are capped at 50 mₑ. A heavier mass is only rough, and the interpolation's noise can make it far too light.", "Coordinates of k are in the reciprocal axes of the conventional cell.", "The remaining notes are on the crystal's structure and ground state.", "Nd is calculated as trivalent, with its 4f electrons held in the core, so their moment and levels are left out. Its PAW file is pslibrary's, regenerated with an added f projector that was set by agreement with VASP.", "The gap in r²SCAN is typically 20 to 30% too narrow, by our tests."], "caution": "Some of these results are doubtful; see the notes after them.", "structure": {"cell": {"a": 3.847, "c": 23.306}, "sites": [["Nd", "4e", 0, 0, 0.3349], ["Ti", "4e", 0, 0, 0.0769], ["O", "2a", 0, 0, 0], ["O", "8g", 0, 0.5, 0.0958], ["S", "4e", 0, 0, 0.2032]], "relaxed_in": "r²SCAN", "starting_structure": "a measured one from the Crystallography Open Database"}, "values": {"electron_mass_mₑ": 0.93, "electron_masses_by_direction_mₑ": {"in the ab plane": 0.62, "along c": "over 50"}, "electron_density_of_states_mass_mₑ": 2.1, "effective_density_of_conduction_states_at_300_K_per_cm3": 7.4e+19, "conduction_bottom_at": "Γ", "distance_to_the_next_conduction_band_eV": 0.02, "hole_mass_mₑ": 0.7, "hole_masses_by_direction_mₑ": {"in the ab plane": 0.47, "along c": "over 50"}, "hole_density_of_states_mass_mₑ": 2.4, "effective_density_of_valence_states_at_300_K_per_cm3": 9.4e+19, "valence_top_at": "zone-boundary point k = (0, 0, 1)", "distance_to_the_next_valence_band_eV": 0.0}, "ground_state": {"method": "r²SCAN", "program": "our DFT code", "energy_above_hull_meV_per_atom": 0, "magnetic_order_without_4f_moments": "none"}, "notes_on_the_results": {"notes": ["Electrons, whose edge lies at Γ: 0.62 mₑ in the ab plane and 8200 along c, with a harmonic mean of 0.93. Their density-of-states mass, with all bands and valleys, is 2.06 mₑ. At the edge's own wavevector, the next band lies 0.03 eV higher. Among the states within 0.1 eV of the edge, that vertical distance falls to about 0.02 eV.", "The valence band comes within 0.02 eV of its top at Γ too.", "Holes, whose edge lies at the zone-boundary point k = (0, 0, 1): 0.47 mₑ in the ab plane and over 250 along c, with a harmonic mean of 0.70. Their band comes within 0.02 eV of that edge at Γ, where the gap counts as direct. Their density-of-states mass, with all bands and valleys, is 2.40 mₑ. Two bands meet at the edge.", "The gap of these bands, 1.20 eV, is well under HSE06's, 2.03, so their edges may be other states than the real ones, or have other shapes."], "on_the_method": {"known_error": "These bands' gap is far from HSE06's, which our tests don't cover, and a light band's mass can then be off by a factor of two or more."}}, "run_times": {"this_property": ["Our DFT code, r²SCAN single point with band energies, 3 runs (11 atoms, 49 k-points): from 5 s (bands at 2 k-points) to 11 s (bands at 75 k-points) on 4 vCPUs (AMD EPYC), summing to 23 s.", "Our DFT code, r²SCAN single point with band energies, 4 runs (11 atoms, 49 k-points): from 8 s (bands at 138 k-points) to 14 s (bands at 320 k-points) on 16 vCPUs (AMD EPYC), summing to 45 s.", "BoltzTraP2, band interpolation and Boltzmann transport (11 atoms, 5 bands, 485 irreducible k-points): 16 s on 4 vCPUs (AMD EPYC).", "Together these used 15 vCPU-minutes."]}}